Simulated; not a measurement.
{"formula": "KSbBr4", "space_group": "C2/c", "property": "electric field gradients and quadrupole couplings", "method": {"name": "r²SCAN+rVV10", "program": "dft", "known_error": "In our tests on 74 crystals, 83 quadrupole couplings of various elements lay typically 10% from the measured ones, and within 25% four times in five, though small ones can be far off."}, "notes": ["The gradients are for atoms at rest. Vzz is the tensor's principal value of largest size. A coupling is the size of eQVzz/h, for the isotope's tabulated quadrupole moment Q (Stone, IAEA, INDC(NDS)-0833, 2021). A site's number counts its element's sites in the structure's order.", "Spin–orbit coupling is left out, which can move the gradients at and beside Sb. In our tests it moved some heavy elements' by next to nothing, and Bi's in Bi₂Se₃ by over half.", "The remaining notes are on the crystal's structure and ground state.", "The gap of a halide in r²SCAN+rVV10 is typically 25 to 35% too narrow, by our tests.", "With spin–orbit coupling a gap in r²SCAN+rVV10 is usually too narrow, so it needn't be nearer the real one than the gap without."], "caution": "Some of these results are doubtful; see the notes after them.", "structure": {"cell": {"a": 8.126, "b": 18.228, "c": 6.774, "beta": 116.51}, "sites": [["K", "4e", 0, 0.1863, 0.25], ["Sb", "4e", 0, 0.4314, 0.25], ["Br", "8f", 0.2249, 0.3297, 0.2143], ["Br", "8f", 0.2254, 0.4456, 0.706]], "relaxed_in": "r²SCAN+rVV10", "starting_structure": "a calculated one from the Alexandria database"}, "values": {"sites": {"K": {"Vzz_1e21_V_per_m2": 0.86, "asymmetry": 0.95, "isotope": "39K", "quadrupole_coupling_size_MHz": 1.25, "highest_NQR_line_MHz": 0.711}, "Sb": {"Vzz_1e21_V_per_m2": -1.84, "asymmetry": 0.99, "isotope": "121Sb", "quadrupole_coupling_size_MHz": 24.2, "highest_NQR_line_MHz": 6.41}, "Br1": {"Vzz_1e21_V_per_m2": 32.1, "asymmetry": 0.04, "Vzz_axis": "towards a neighbouring Sb", "isotope": "79Br", "quadrupole_coupling_size_MHz": 240, "highest_NQR_line_MHz": 120}, "Br2": {"Vzz_1e21_V_per_m2": -22.5, "asymmetry": 0.49, "Vzz_axis": "at 88° to its shortest bond (to Sb)", "isotope": "79Br", "quadrupole_coupling_size_MHz": 168, "highest_NQR_line_MHz": 87.2}}}, "ground_state": {"method": "r²SCAN+rVV10", "program": "dft", "energy_above_hull_meV_per_atom": 47, "magnetic_order": "none"}, "notes_on_the_results": {"notes": ["By Löwdin's projections, Br1's p orbital along the axis of Vzz holds 1.59 electrons, and the two across it 1.93 each on average; Br2's p orbital along the axis of Vzz holds 1.95 electrons, and the two across it 1.73 each on average. These counts move charge from anions to cations, so they compare only between sites with like neighbours, and to about 0.03 electron. In our tests such counts followed large changes of a gradient, but not always those of about 10%.", "Where the asymmetry is near 1, Vzz's sign and axis say little."]}, "run_times": {"this_property": ["r²SCAN+rVV10 single point with electric field gradients (12 atoms, 80 k-points): 12 s on 16 vCPUs (AMD EPYC).", "r²SCAN+rVV10 single point (12 atoms, 80 k-points): 19 s on 16 vCPUs (Intel Xeon).", "Together these used 8.3 vCPU-minutes."]}}